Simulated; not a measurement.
{"material": "Ge/Si₀.₂₅Ge₀.₇₁₈₇₅Sn₀.₀₃₁₂₅ on Ge(001)", "family": "junctions of silicon, germanium and tin", "design": {"substrate": "Ge", "face": "001", "first": "Ge", "second": "Si0.25Ge0.71875Sn0.03125"}, "junction": "Ge/Si₀.₂₅Ge₀.₇₁₈₇₅Sn₀.₀₃₁₂₅ on Ge(001)", "substrate": "Ge", "face": "001", "method": "VASP. Each layer is strained to the substrate's lattice and relaxed in r²SCAN+rVV10. Its band edges are HSE06's, plus the shift that spin–orbit coupling gives the valence edge in r²SCAN. A superlattice of the two, relaxed in r²SCAN, lines them up. An alloy's conduction edge is the centre of its lowest unfolded valley. Its valence edge comes from the centre of its cell's three top levels, split again by the standard three-band formula, with its parents' calculated splitting under this strain and the cell's own strength of spin–orbit coupling.", "check_against_measurements": {"summary": "Against 19 measured junctions on (001), the barrier for holes missed by 0.10 eV on average, which passed narrowly. Most were measured by only one laboratory each, 17 have pure silicon as one side, and only three differ in tin, by up to 10%. The four barriers for electrons all join silicon to alloys with at most 35% germanium, so those in germanium-rich or tin alloys are unchecked, as are junctions of germanium with its tin alloys, the (110) face and the gaps.", "properties": {"barrier for holes": {"bar": "met", "least_change_taken_as_resolved": "0.2 eV"}, "barrier for electrons": {"bar": "missed, with only four measured junctions against the six needed, though those were 0.05 eV off on average", "least_change_taken_as_resolved": "0.2 eV"}}}, "limits": "The atoms are at rest and the interfaces abrupt. Each layer is taken as coherent and uniform, whether or not it could be grown so. This method's gaps are mostly too small, by up to about 0.3 eV in cubic III–V compounds, 0.5 in cubic II–VI ones and 0.9 in ZnO, so it can close a narrow gap that is really open. Against the centre of the top levels in cells of 256 atoms, in r²SCAN without spin–orbit coupling, an alloy's valence edge was mostly within 0.04 eV, but up to 0.12 too low in alloys of very unlike anions, whose highest, partly localised level lay up to 0.18 above it. The small cell also mixes the valleys, so the conduction edge can lie 0.3 eV above the cell's lowest level, and is then uncertain by about 0.1.", "definition": "A barrier is the step in energy that a carrier meets in passing from the first layer into the second, as the mean of the superlattice's two interfaces. For electrons it is the second layer's conduction edge less the first's, and for holes the first layer's valence edge less the second's.", "barriers_eV": {"HSE06": {"electrons": -0.029, "holes": 0.093}, "HSE06 with spin–orbit coupling": {"electrons": -0.029, "holes": 0.122}}, "alignment_as_calculated": "of type II, with electrons in the second layer and holes in the first, whose edges lie 0.69 eV apart, though its smaller barrier is near enough to zero for the method's error to change the type", "first_layer": {"material": "Ge", "cell": "four atoms", "unstrained_a_by_Vegards_law_A": 5.65, "mean_strain_in_plane_percent": 0.0, "strain_along_growth_axis_percent": 0.0, "mean_tensile_stress_in_plane_GPa": -0.0, "mean_bond_lengths_A": {"Ge–Ge": 2.447}, "band_gap_eV": {"HSE06": 0.812, "HSE06 with spin–orbit coupling": 0.716}, "HSE06_valleys_above_conduction_edge_eV": {"L": [-0.0, -0.0, 0.0, 0.0], "Γ": [0.09], "Δ": [0.24, 0.24, 0.24], "X": [0.44, 0.44, 0.44]}, "r2SCAN_splitting_of_top_two_valence_bands_eV": 0.0, "structure_before_relaxing": {"cell_A": [[3.995, 0.0, 0.0], [0.0, 3.995, 0.0], [0.0, 0.0, 5.65]], "symbols": ["Ge", "Ge", "Ge", "Ge"], "positions_A": [[0.0, 0.0, 0.706], [1.998, 0.0, 2.119], [1.998, 1.998, 3.531], [0.0, 1.998, 4.944]]}, "structure_after_relaxing": {"cell_A": [[3.995, 0.0, 0.0], [0.0, 3.995, 0.0], [0.0, 0.0, 5.65]], "symbols": ["Ge", "Ge", "Ge", "Ge"], "positions_A": [[0.0, 0.0, 0.706], [1.998, 0.0, 2.119], [1.998, 1.998, 3.531], [0.0, 1.998, 4.944]]}}, "second_layer": {"material": "Si0.25Ge0.71875Sn0.03125", "cell": "one special quasirandom structure of 32 atoms", "unstrained_a_by_Vegards_law_A": 5.623, "mean_strain_in_plane_percent": 0.48, "strain_along_growth_axis_percent": -0.45, "mean_tensile_stress_in_plane_GPa": 0.8, "mean_bond_lengths_A": {"Ge–Ge": 2.449, "Ge–Sn": 2.565, "Si–Ge": 2.417, "Si–Si": 2.375, "Si–Sn": 2.538}, "band_gap_eV": {"HSE06": 0.876, "HSE06 with spin–orbit coupling": 0.809}, "HSE06_valleys_above_conduction_edge_eV": {"Δ": [0.12, 0.12, 0.0], "L": [0.1, 0.09, 0.09, 0.12], "X": [0.23, 0.23, 0.1], "Γ": [0.55]}, "splitting_of_top_two_valence_bands_from_its_parents_under_this_strain_eV": 0.045, "small_cells_own_highest_level_above_the_valence_edge_eV": -0.005, "structure_before_relaxing": {"cell_A": [[7.99, 0.0, 0.0], [0.0, 7.99, 0.0], [0.0, 0.0, 11.195]], "symbols": ["Ge", "Ge", "Ge", "Ge", "Ge", "Si", "Ge", "Si", "Ge", "Ge", "Ge", "Ge", "Ge", "Ge", "Si", "Ge", "Sn", "Ge", "Ge", "Ge", "Si", "Ge", "Ge", "Ge", "Ge", "Ge", "Si", "Ge", "Si", "Ge", "Si", "Si"], "positions_A": [[0.0, 0.0, 0.7], [1.998, 0.0, 2.099], [1.998, 1.998, 3.499], [0.0, 1.998, 4.898], [0.0, 0.0, 6.297], [1.998, 0.0, 7.697], [1.998, 1.998, 9.096], [0.0, 1.998, 10.496], [0.0, 3.995, 0.7], [1.998, 3.995, 2.099], [1.998, 5.993, 3.499], [0.0, 5.993, 4.898], [0.0, 3.995, 6.297], [1.998, 3.995, 7.697], [1.998, 5.993, 9.096], [0.0, 5.993, 10.496], [3.995, 0.0, 0.7], [5.993, 0.0, 2.099], [5.993, 1.998, 3.499], [3.995, 1.998, 4.898], [3.995, 0.0, 6.297], [5.993, 0.0, 7.697], [5.993, 1.998, 9.096], [3.995, 1.998, 10.496], [3.995, 3.995, 0.7], [5.993, 3.995, 2.099], [5.993, 5.993, 3.499], [3.995, 5.993, 4.898], [3.995, 3.995, 6.297], [5.993, 3.995, 7.697], [5.993, 5.993, 9.096], [3.995, 5.993, 10.496]]}, "structure_after_relaxing": {"cell_A": [[7.99, 0.0, 0.0], [0.0, 7.99, 0.0], [0.0, 0.0, 11.195]], "symbols": ["Ge", "Ge", "Ge", "Ge", "Ge", "Si", "Ge", "Si", "Ge", "Ge", "Ge", "Ge", "Ge", "Ge", "Si", "Ge", "Sn", "Ge", "Ge", "Ge", "Si", "Ge", "Ge", "Ge", "Ge", "Ge", "Si", "Ge", "Si", "Ge", "Si", "Si"], "positions_A": [[-0.006, 0.017, 0.677], [1.914, 0.0, 2.163], [1.994, 2.017, 3.529], [0.003, 2.009, 4.941], [0.023, -0.02, 6.332], [2.026, -0.032, 7.701], [1.967, 1.984, 9.062], [-0.0, 1.996, 10.484], [-0.001, 3.981, 0.664], [2.0, 4.002, 2.082], [1.984, 5.979, 3.527], [-0.025, 5.977, 4.904], [-0.003, 4.009, 6.312], [2.011, 4.024, 7.679], [2.018, 6.0, 9.058], [0.004, 5.996, 10.434], [4.001, -0.038, 0.676], [6.076, -0.028, 2.188], [5.996, 2.01, 3.536], [3.991, 1.993, 4.963], [3.974, -0.009, 6.331], [5.965, -0.028, 7.709], [6.025, 2.013, 9.084], [3.995, 2.078, 10.425], [3.996, 4.035, 0.66], [5.991, 4.028, 2.107], [6.004, 5.984, 3.532], [4.018, 5.997, 4.927], [3.999, 4.003, 6.307], [5.98, 4.022, 7.685], [5.975, 5.976, 9.079], [3.992, 5.909, 10.366]]}}, "superlattice_before_relaxing": {"cell_A": [[7.99, 0.0, 0.0], [0.0, 7.99, 0.0], [0.0, 0.0, 33.743]], "symbols": ["Ge", "Ge", "Ge", "Ge", "Ge", "Ge", "Ge", "Ge", "Ge", "Ge", "Ge", "Ge", "Ge", "Ge", "Ge", "Ge", "Ge", "Ge", "Ge", "Ge", "Ge", "Ge", "Ge", "Ge", "Ge", "Ge", "Ge", "Ge", "Ge", "Ge", "Ge", "Ge", "Ge", "Ge", "Ge", "Ge", "Ge", "Ge", "Ge", "Ge", "Ge", "Ge", "Ge", "Ge", "Ge", "Ge", "Ge", "Ge", "Ge", "Ge", "Ge", "Ge", "Ge", "Si", "Ge", "Si", "Ge", "Ge", "Ge", "Ge", "Ge", "Ge", "Si", "Ge", "Sn", "Ge", "Ge", "Ge", "Si", "Ge", "Ge", "Ge", "Ge", "Ge", "Si", "Ge", "Si", "Ge", "Si", "Si", "Ge", "Ge", "Ge", "Ge", "Ge", "Ge", "Ge", "Ge", "Sn", "Ge", "Ge", "Ge", "Ge", "Ge", "Si", "Ge"], "positions_A": [[7.99, 7.99, 0.706], [1.998, 7.99, 2.119], [1.998, 1.998, 3.531], [7.99, 1.998, 4.944], [7.99, 7.99, 6.356], [1.998, 7.99, 7.769], [1.998, 1.998, 9.181], [7.99, 1.998, 10.594], [7.99, 7.99, 12.006], [1.998, 7.99, 13.419], [1.998, 1.998, 14.831], [7.99, 1.998, 16.244], [7.99, 3.995, 0.706], [1.998, 3.995, 2.119], [1.998, 5.993, 3.531], [7.99, 5.993, 4.944], [7.99, 3.995, 6.356], [1.998, 3.995, 7.769], [1.998, 5.993, 9.181], [7.99, 5.993, 10.594], [7.99, 3.995, 12.006], [1.998, 3.995, 13.419], [1.998, 5.993, 14.831], [7.99, 5.993, 16.244], [3.995, 7.99, 0.706], [5.993, 7.99, 2.119], [5.993, 1.998, 3.531], [3.995, 1.998, 4.944], [3.995, 7.99, 6.356], [5.993, 7.99, 7.769], [5.993, 1.998, 9.181], [3.995, 1.998, 10.594], [3.995, 7.99, 12.006], [5.993, 7.99, 13.419], [5.993, 1.998, 14.831], [3.995, 1.998, 16.244], [3.995, 3.995, 0.706], [5.993, 3.995, 2.119], [5.993, 5.993, 3.531], [3.995, 5.993, 4.944], [3.995, 3.995, 6.356], [5.993, 3.995, 7.769], [5.993, 5.993, 9.181], [3.995, 5.993, 10.594], [3.995, 3.995, 12.006], [5.993, 3.995, 13.419], [5.993, 5.993, 14.831], [3.995, 5.993, 16.244], [7.984, 0.017, 17.627], [1.914, 0.0, 19.113], [1.994, 2.017, 20.479], [0.003, 2.009, 21.891], [0.023, 7.97, 23.282], [2.026, 7.958, 24.651], [1.967, 1.984, 26.012], [7.99, 1.996, 27.434], [7.99, 3.981, 17.614], [2.0, 4.002, 19.032], [1.984, 5.979, 20.477], [7.965, 5.977, 21.854], [7.987, 4.009, 23.262], [2.011, 4.024, 24.629], [2.018, 6.0, 26.008], [0.004, 5.996, 27.384], [4.001, 7.952, 17.626], [6.076, 7.962, 19.138], [5.996, 2.01, 20.486], [3.991, 1.993, 21.913], [3.974, 7.981, 23.281], [5.965, 7.963, 24.659], [6.025, 2.013, 26.034], [3.995, 2.078, 27.375], [3.996, 4.035, 17.61], [5.991, 4.028, 19.057], [6.004, 5.984, 20.482], [4.018, 5.997, 21.877], [3.999, 4.003, 23.257], [5.98, 4.022, 24.635], [5.975, 5.976, 26.029], [3.992, 5.909, 27.316], [7.984, 0.017, 28.822], [1.914, 0.0, 30.309], [1.994, 2.017, 31.674], [0.003, 2.009, 33.086], [7.99, 3.981, 28.809], [2.0, 4.002, 30.228], [1.984, 5.979, 31.672], [7.965, 5.977, 33.05], [4.001, 7.952, 28.822], [6.076, 7.962, 30.334], [5.996, 2.01, 31.681], [3.991, 1.993, 33.109], [3.996, 4.035, 28.805], [5.991, 4.028, 30.252], [6.004, 5.984, 31.678], [4.018, 5.997, 33.072]]}, "superlattice_after_relaxing": {"cell_A": [[7.99, 0.0, 0.0], [0.0, 7.99, 0.0], [0.0, 0.0, 33.743]], "symbols": ["Ge", "Ge", "Ge", "Ge", "Ge", "Ge", "Ge", "Ge", "Ge", "Ge", "Ge", "Ge", "Ge", "Ge", "Ge", "Ge", "Ge", "Ge", "Ge", "Ge", "Ge", "Ge", "Ge", "Ge", "Ge", "Ge", "Ge", "Ge", "Ge", "Ge", "Ge", "Ge", "Ge", "Ge", "Ge", "Ge", "Ge", "Ge", "Ge", "Ge", "Ge", "Ge", "Ge", "Ge", "Ge", "Ge", "Ge", "Ge", "Ge", "Ge", "Ge", "Ge", "Ge", "Si", "Ge", "Si", "Ge", "Ge", "Ge", "Ge", "Ge", "Ge", "Si", "Ge", "Sn", "Ge", "Ge", "Ge", "Si", "Ge", "Ge", "Ge", "Ge", "Ge", "Si", "Ge", "Si", "Ge", "Si", "Si", "Ge", "Ge", "Ge", "Ge", "Ge", "Ge", "Ge", "Ge", "Sn", "Ge", "Ge", "Ge", "Ge", "Ge", "Si", "Ge"], "positions_A": [[7.983, 7.99, 0.706], [2.0, 7.985, 2.107], [2.004, 1.994, 3.522], [7.994, 1.997, 4.936], [7.992, 7.992, 6.35], [2.001, 7.99, 7.757], [2.003, 1.993, 9.168], [7.991, 1.984, 10.564], [7.992, 7.991, 11.996], [1.994, 7.993, 13.42], [1.973, 2.019, 14.815], [7.979, 2.001, 16.265], [7.985, 3.997, 0.765], [2.012, 4.004, 2.13], [2.002, 5.999, 3.535], [7.991, 5.994, 4.942], [7.992, 3.994, 6.35], [1.999, 3.995, 7.763], [2.002, 5.997, 9.168], [7.992, 6.005, 10.566], [7.992, 3.993, 11.941], [1.966, 3.992, 13.374], [1.973, 5.97, 14.802], [7.988, 5.988, 16.257], [4.002, 7.984, 0.697], [5.991, 7.993, 2.122], [5.986, 1.994, 3.54], [3.991, 1.994, 4.945], [3.994, 7.991, 6.351], [5.989, 7.991, 7.755], [5.988, 1.993, 9.168], [3.995, 1.996, 10.587], [3.993, 7.991, 12.005], [5.996, 7.99, 13.412], [6.017, 2.02, 14.795], [4.005, 2.089, 16.16], [4.002, 4.004, 0.704], [5.979, 3.995, 2.144], [5.989, 5.999, 3.538], [3.995, 5.997, 4.947], [3.994, 3.995, 6.35], [5.992, 3.994, 7.761], [5.988, 5.997, 9.168], [3.994, 5.994, 10.588], [3.993, 3.994, 11.998], [6.024, 3.996, 13.367], [6.017, 5.971, 14.798], [3.997, 5.902, 16.154], [7.982, -0.004, 17.682], [1.922, 0.004, 19.146], [1.99, 2.013, 20.518], [0.004, 2.005, 21.928], [0.024, 7.965, 23.305], [2.027, 7.956, 24.666], [1.969, 1.981, 26.02], [7.991, 1.995, 27.429], [7.98, 3.998, 17.684], [2.006, 3.993, 19.07], [1.996, 5.978, 20.501], [7.967, 5.977, 21.869], [7.987, 4.013, 23.284], [2.013, 4.025, 24.646], [2.021, 6.003, 26.015], [0.005, 5.999, 27.375], [4.002, 7.988, 17.646], [6.067, 7.963, 19.176], [5.998, 2.004, 20.531], [3.989, 1.99, 21.944], [3.972, 7.981, 23.305], [5.963, 7.961, 24.674], [6.022, 2.012, 26.043], [3.994, 2.075, 27.386], [4.005, 3.998, 17.653], [5.983, 4.021, 19.112], [5.993, 5.985, 20.517], [4.016, 5.996, 21.911], [3.998, 4.0, 23.279], [5.977, 4.023, 24.651], [5.971, 5.978, 26.038], [3.991, 5.913, 27.322], [7.985, 0.016, 28.809], [1.9, -0.002, 30.307], [1.98, 2.023, 31.655], [-0.002, 2.03, 33.079], [7.994, 3.983, 28.787], [1.99, 4.007, 30.214], [1.966, 5.974, 31.668], [7.959, 5.962, 33.074], [4.001, 7.948, 28.837], [6.092, 7.959, 30.331], [6.01, 2.025, 31.65], [3.997, 2.002, 33.042], [3.993, 4.039, 28.802], [6.001, 4.032, 30.223], [6.025, 5.972, 31.659], [4.026, 5.992, 33.011]]}, "run_times": ["r²SCAN+rVV10 relaxation of a strained layer in VASP, 2 runs (4 to 32 atoms): 76 to 1,213 s each on 16 vCPUs (AMD EPYC, Intel Xeon).", "r²SCAN and HSE06 levels of a strained layer in VASP, 2 runs (4 to 32 atoms): 237 to 2,065 s each on 16 vCPUs (AMD EPYC, Intel Xeon).", "r²SCAN levels of a strained layer, without and with spin–orbit coupling, in VASP, 2 runs (4 to 32 atoms): 44 to 908 s each on 16 vCPUs (AMD EPYC).", "r²SCAN relaxation of the superlattice in VASP (96 atoms): 1,769 s on 60 vCPUs (Intel Xeon)."]}